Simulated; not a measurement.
{"formula": "C15H18N4O3", "space_group": "P2_1", "property": "effective masses", "method": {"name": "r²SCAN+rVV10 without spin–orbit coupling or phonons, as the bare bands' conductivity masses, averaged over each edge's carriers at 300 K", "program": "The DFT code and BoltzTraP2 26.3.1"}, "notes": ["A carrier's mass is the harmonic mean over directions.", "The distance to the next band is the least at one k-point, among the states within 0.1 eV of the edge.", "A density-of-states mass gives the effective density of states at 300 K, and can lie under the conductivity mass where a band isn't parabolic.", "Values are capped at 50 mₑ. A heavier mass is only rough, and the interpolation's noise can make it far too light.", "Coordinates of k are in the reciprocal axes of the conventional cell.", "The remaining notes are on the crystal's structure and ground state.", "In a crystal of molecules, the gap in r²SCAN+rVV10 was typically 35 to 45% narrower than by G₀W₀ in our tests."], "structure": {"cell": {"a": 7.496, "b": 9.212, "c": 10.155, "beta": 95.72}, "sites": [["C", "2a", 0.0058, 0, 0.0659], ["C", "2a", 0.049, 0.0584, 0.1914], ["C", "2a", 0.0607, 0.6642, 0.7595], ["C", "2a", 0.1426, 0.5504, 0.0137], ["C", "2a", 0.1815, 0.4999, 0.1542], ["C", "2a", 0.2115, 0.7121, 0.8396], ["C", "2a", 0.2396, 0.6296, 0.2405], ["C", "2a", 0.2522, 0.6583, 0.9685], ["C", "2a", 0.272, 0.083, 0.3747], ["C", "2a", 0.2511, 0.1897, 0.8872], ["C", "2a", 0.3024, 0.8642, 0.6671], ["C", "2a", 0.3005, 0.2915, 0.778], ["C", "2a", 0.4129, 0.7166, 0.0528], ["C", "2a", 0.4118, 0.1509, 0.9862], ["C", "2a", 0.4664, 0.238, 0.7164], ["H", "2a", 0.0287, 0.7092, 0.6618], ["H", "2a", 0.0634, 0.4488, 0.1887], ["H", "2a", 0.0935, 0.9189, 0.0293], ["H", "2a", 0.133, 0.7111, 0.2366], ["H", "2a", 0.1435, 0.2392, 0.9361], ["H", "2a", 0.1812, 0.0791, 0.4524], ["H", "2a", 0.1751, 0.9218, 0.6465], ["H", "2a", 0.1962, 0.0915, 0.8386], ["H", "2a", 0.2724, 0.5992, 0.3433], ["H", "2a", 0.2888, 0.4182, 0.1628], ["H", "2a", 0.2992, 0.1964, 0.3518], ["H", "2a", 0.3099, 0.7743, 0.5975], ["H", "2a", 0.327, 0.4014, 0.8179], ["H", "2a", 0.3965, 0.0283, 0.409], ["H", "2a", 0.4126, 0.9389, 0.6566], ["H", "2a", 0.3926, 0.1868, 0.0861], ["H", "2a", 0.4176, 0.8342, 0.037], ["H", "2a", 0.4289, 0.0333, 0.9897], ["O", "2a", 0.2006, 0.0065, 0.259], ["O", "2a", 0.326, 0.8146, 0.8009], ["O", "2a", 0.4725, 0.2357, 0.5959], ["N", "2a", 0.1286, 0.4423, 0.4893], ["N", "2a", 0.1451, 0.2948, 0.6786], ["N", "2a", 0.1496, 0.3737, 0.5825], ["N", "2a", 0.401, 0.6911, 0.1945]], "relaxed_in": "r²SCAN+rVV10", "starting_structure": "a measured one from the Crystallography Open Database"}, "values": {"electron_mass_mₑ": 48, "electron_masses_by_direction_mₑ": {"along b": 30, "along [101]": 36, "at 17° from [10−1]": "over 50"}, "electron_density_of_states_mass_mₑ": 18, "effective_density_of_conduction_states_at_300_K_per_cm3": 1.9e+21, "conduction_bottom_at": "zone-boundary point k = (0.5, 0, −0.5)", "distance_to_the_next_conduction_band_eV": 0.0, "hole_mass_mₑ": 9.7, "hole_masses_by_direction_mₑ": {"along b": 6.1, "at 3° from [101]": 9.6, "at 14° from [10−1]": 25}, "hole_density_of_states_mass_mₑ": 6.5, "effective_density_of_valence_states_at_300_K_per_cm3": 4.2e+20, "valence_top_at": "Γ", "distance_to_the_next_valence_band_eV": 0.0}, "ground_state": {"method": "r²SCAN+rVV10", "program": "dft", "energy_above_hull_meV_per_atom": 256, "magnetic_order": "none"}, "notes_on_the_results": {"notes": ["The conduction band comes within 0.02 eV of its bottom at Γ too.", "Electrons, whose edge lies at the zone-boundary point k = (0.5, 0, −0.5): 29.6 mₑ along b, 36.1 along [101] and 820 at 17° from [10−1], with a harmonic mean of 47.8. Their band comes within 0.02 eV of that edge at Γ, where the gap counts as direct. Their density-of-states mass, with all bands and valleys, is 18.0 mₑ. At the edge's own wavevector, the next band lies 0.07 eV higher. Among the states within 0.1 eV of the edge, that vertical distance falls to zero."], "on_the_method": {"known_error": "We have no test on crystals of molecules or on bands as narrow as its electrons' and holes', whose masses depend strongly on the functional, and whose real carriers often hop as small polarons."}}, "run_times": {"this_property": ["r²SCAN+rVV10 single point with band energies, 6 runs (80 atoms, 18 k-points): from 17 s (bands at 1 k-point) to 3.1 min (bands at 320 k-points) on 16 vCPUs (Intel Xeon), summing to 9.1 min.", "BoltzTraP2, band interpolation and Boltzmann transport (80 atoms, 4 bands, 198 irreducible k-points): 2 s on 4 vCPUs (AMD EPYC).", "Together these used 2.4 vCPU-hours."]}}